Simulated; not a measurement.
{"formula": "Mg6Bi3Sb", "space_group": "Cmc2_1", "property": "band gap under pressure", "method": {"name": "r²SCAN+rVV10, from cells of slightly less and more volume with the shape and atoms relaxed, at 0 K", "program": "dft", "known_error": "In our tests of r²SCAN on nine mostly stiff crystals without moments, the gap's dE/d ln V was on average 1.0 eV from the measured one and its dE/dP 7 meV per GPa, though a soft crystal's error per GPa can be many times that."}, "notes": ["The remaining notes are on the crystal's structure and ground state.", "The ground state's two gaps alone don't show whether spin–orbit coupling has inverted the bands.", "Without spin–orbit coupling, the gap in r²SCAN+rVV10 of a compound of Pb, Bi or Po can be far wider than the real one, as it is in PbTe and Bi₂Te₃.", "With spin–orbit coupling a gap in r²SCAN+rVV10 is usually too narrow, unless the bands are inverted, so it needn't be nearer the real one than the gap without."], "caution": "Some of these results are doubtful; see the notes after them.", "values": {"gap_slope_with_pressure_meV_per_GPa": null, "gap_slope_with_log_volume_eV": null, "least_direct_gap_slope_with_log_volume_eV": null, "hydrostatic_bulk_modulus_GPa": 33.9}, "structure": {"cell": {"a": 11.742, "b": 13.992, "c": 7.144}, "sites": [["Mg", "4a", 0, 0.0237, 0], ["Mg", "4a", 0, 0.2081, 0.3248], ["Mg", "8b", 0.155, 0.4853, 0.4095], ["Mg", "8b", 0.1601, 0.2548, 0.8982], ["Bi", "4a", 0, 0.3911, 0.137], ["Bi", "8b", 0.2072, 0.1126, 0.1841], ["Sb", "4a", 0, 0.1534, 0.6925]], "relaxed_in": "r²SCAN+rVV10", "starting_structure": "a calculated one from the Alexandria database"}, "ground_state": {"method": "r²SCAN+rVV10", "program": "dft", "energy_above_hull_meV_per_atom": 51, "band_gap_eV": 0.79, "band_gap_with_spin_orbit_eV": 0.39, "magnetic_order": "none"}, "notes_on_the_results": {"notes": ["With 2% less and more volume (steps of 0.02 in ln V), and the shape and atoms relaxed, the pressure changes by +0.70 and −0.66 GPa, which is a bulk modulus of 33.9 GPa. Each 1% of volume changes a by 0.43%, b by 0.31% and c by 0.25%.", "The r²SCAN+rVV10 gap changes by −1 meV when squeezed and by −79 meV when stretched. Those make no single slope. The squeezed side alone gives a dE/d ln V of 0.03 eV and the stretched side −3.93, and neither counts as a result.", "The least direct gap changes by −1 meV when squeezed and by −79 meV when stretched. Those make no single slope. The squeezed side alone gives a dE/d ln V of 0.03 eV and the stretched side −3.93, and neither counts as a result.", "Its elastic constants didn't settle whether the structure is mechanically stable, and these results are for it with its symmetry kept.", "Spin–orbit coupling more than halves the gap in r²SCAN+rVV10, so these values, which leave it out, may be far off."]}, "run_times": {"this_property": ["r²SCAN+rVV10 relaxation in a fixed cell, 6 runs (20 atoms, 64 k-points): from 18 s (3 steps) to 50 s (4 steps) on 16 vCPUs, summing to 3.2 min.", "r²SCAN+rVV10 single point with band energies, 3 runs (20 atoms, 48 k-points, bands at 30 k-points): 21 to 40 s each on 16 vCPUs (Intel Xeon), summing to 96 s.", "Together these used 77 vCPU-minutes."]}}